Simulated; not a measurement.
{"formula": "ScCoIr2Ga4", "space_group": "R-3m", "property": "Mössbauer parameters", "of": {"nucleus": "193Ir"}, "method": {"name": "r²SCAN", "program": "dft", "known_error": "These runs use the DFT code's usual PAW data, as the ground state did."}, "notes": ["The hyperfine field rests on the calculated magnetic order, leaves out its orbital and dipolar parts, which can be as large, and isn't given as a value. It has hardly been tested at this nucleus, and may be several times off.", "Spin–orbit coupling is left out, which can move the gradients at and beside Ir. In our tests it moved some heavy elements' by next to nothing, and Bi's in Bi₂Se₃ by over half.", "The gradients are those of the magnetic state, whose order, uneven filling of the orbitals or slight distortion can give a site a gradient or an asymmetry that the structure's symmetry forbids.", "The remaining notes are on the crystal's structure and ground state.", "r²SCAN puts the magnetic metals Cr, Fe and Co too low in energy beside many of their compounds, so one that has been made can seem unstable, most of all where that element is among its competing phases.", "r²SCAN can give a metal moments that are too large, or that the real one lacks, and can choose the wrong order."], "caution": "The crystal's structure or ground state is in some doubt; see the notes after the results.", "values": {"sites": {"Ir": {"isomer_shift_mm_per_s": -0.03, "quadrupole_splitting_mm_per_s": 0.19, "Vzz_1e21_V_per_m2": 1.17, "asymmetry": 0.53, "Vzz_axis": "at 44° to its shortest bond (to Ga)", "contact_hyperfine_field_T": null}}}, "structure": {"cell": {"a": 4.177, "c": 23.696}, "sites": [["Sc", "3a", 0, 0, 0], ["Co", "3b", 0, 0, 0.5], ["Ir", "6c", 0, 0, 0.2438], ["Ga", "6c", 0, 0, 0.133], ["Ga", "6c", 0, 0, 0.3943]], "relaxed_in": "r²SCAN", "starting_structure": "a calculated one from the Alexandria database"}, "ground_state": {"method": "r²SCAN", "program": "dft", "energy_above_hull_meV_per_atom": 104, "magnetic_order": "antiferromagnetic"}, "notes_on_the_results": {"notes": ["The parameters are for atoms at rest. Velocities are for the γ ray of 73 keV. The splitting has the sign of eQVzz, for the ground level's tabulated quadrupole moment Q of +751 mb (Stone, IAEA, INDC(NDS)-0833, 2021).", "At Ir, a coarser mesh of k-points changes the quadrupole splitting by 0.02 mm/s.", "At Ir the calculation gives a contact hyperfine field of size 7.8 T.", "By Löwdin's projections in the DFT code, Ir's d orbitals hold 8.13 electrons, and dxy + dx²−y² − (dxz + dyz)/2 − dz² is +0.01, with z along the axis of Vzz. These counts move charge from anions to cations, so they compare only between sites with like neighbours, and to about 0.03 electron. A positive imbalance makes Vzz more positive, but uneven p orbitals, which aren't counted, often outweigh it.", "The isomer shift is against Ir metal, from the density at the nucleus by a straight line that is fitted to the measured shifts of 7 sites. So few sites make the known error itself unsure, and five of them are complex ions, which we calculated in salts of our own choice.", "The remaining notes are on the crystal's structure and ground state.", "In its magnetic order, a distortion strains the crystal by up to 0.7%, which is averaged out in the structure that is given."]}, "run_times": {"this_property": ["r²SCAN single point with electric field gradients (16 atoms, 792 k-points, spin-polarised): 4.0 min on 16 vCPUs (Intel Xeon).", "r²SCAN single point with electric field gradients on a coarser k-mesh as a check (16 atoms, 360 k-points, spin-polarised): 2.2 min on 16 vCPUs (Intel Xeon).", "r²SCAN single point (16 atoms, 360 k-points, spin-polarised): 92 s on 16 vCPUs (AMD EPYC).", "Together these used 2.1 vCPU-hours."]}}